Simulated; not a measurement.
{"title": "SOCl₂ breaking its S–Cl bond, on bare zinc-blende ZnS(110)", "sort": "an etchant's dissociation", "process": "chemical etching, by neutral molecules or atoms in a vacuum, with no ions, light or solvent", "equation": "the surface + SOCl₂(g) → Cl (on 1 Zn) + SOCl (on 1 S)", "notation": "A star marks an atom that is bound to the rest of the solid, a dot a dangling bond, and (g) one molecule or atom in the gas.", "surface": "bare zinc-blende ZnS(110).", "molecules": ["SOCl₂, thionyl chloride"], "series": [{"series": "A molecule breaks one of its bonds on a bare surface (the surface: bare zinc-blende ZnS(110))", "what_changes": "the etchant", "here": "SOCl₂"}, {"series": "A molecule breaks one of its bonds on a bare surface (the etchant: SOCl₂)", "what_changes": "the surface and its site", "here": "bare zinc-blende ZnS(110)"}], "method": {"slab": "The slab was cut from the bulk crystal, with 5 atomic layers and a bare, relaxed back. The lowest 2 are held. For this record DFT relaxed all but the 24 held atoms of the slab's 60 (Zn₃₀S₃₀), in a periodic cell of 11.39 by 10.74 Å at 90° (1.22 nm²) that is 25 Å high.", "dft": "Plane-wave PAW DFT, with a cutoff of 540 eV (around which the plane waves fade out), a 2×2 mesh of k-points shifted from Γ by 0.5 and 0.5 of a step, Gaussian smearing of 0.01 eV and a dipole correction. Each gas is one molecule in a box, at the same cutoff. Structures were converged on r²SCAN+rVV10's own forces, to 0.03 eV/Å unless a doubt says otherwise, by our optimiser, in which a learned potential only chooses the next point. Each energy is then a single point with a search for lower electronic states, magnetic ones included. The values in HSE06-D3(BJ), rev-vdW-DF2, RPBE and ωB97M-V are such single points on r²SCAN+rVV10's structures, and not those methods' own minima or saddles. RPBE has no dispersion term, so can put a state that dispersion binds, as it does a large adsorbed molecule, far too high.", "search": "Paths were searched with the potential PET-MAD (PET-MAD-S 1.6, learned from r²SCAN without spin), with D3(BJ) added. From 4 choices of reacting atoms it relaxed 112 poses with the bonds half made, tried to climb from 18 of them to saddles, and drove the bonds from 10 other starts, and found 14 paths, repeats included. The choices were of these sorts: with only Cl drawn to Zn; with Cl drawn to Zn and S to S; with Cl drawn to Zn and S to Zn. 4 of the lowest paths were then tried in DFT. The record gives one that runs downhill from the gas if there is one, and otherwise the lowest, preferring those without side reactions. Each saddle has a negative curvature in DFT, and was followed down on both sides. A lower path, or another reaction altogether, may exist. Any barrier between the gas and the path's start wasn't searched for in DFT. Beside those counts, a second search from 40 new starts, with another learned potential, offered DFT two further paths. The lowest product was sought from poses of the whole gas, and then by 432 relaxations in another learned potential, with the fragments set down at random sites or as in like cases' products. DFT relaxed 4 of the forms that those searches gave. The times that are listed leave out those searches' runs on the potentials.", "zero_point_terms": "They are harmonic, from the vibrations of 12 atoms at and around the reacting bonds, with all the others held.", "warnings": "The optimiser's points go through the program's interface for dynamics, which can warn of a trajectory's energy whenever the search jumps to an unrelated structure. A real change of electronic state at a given structure shows against its single point, and is then listed as a doubt."}, "known_errors": ["This sort of step hasn't been checked against measurements. Where 17 saddles from the same search were set against experiments, mostly for small molecules on silicon and metals, r²SCAN+rVV10's energy from the gas was off by 0.38 eV on average (70% of their mean size), and too low in 16.", "In a random 44 steps with a whole barrier, a harder search from another seed moved that by a mean 0.04 eV (3%), and lowered no highest saddle by over 0.05 eV, but in two it found only a barrier 0.3 or 0.5 eV (5 or 48%) higher. Of eight with a partial or stray path, it lowered one by 1.05 eV (75% of those barriers' mean). Of 11 with no barrier, it gave a saddle in one. ", "Energies are electronic ones, extrapolated to no smearing, with no zero-point, thermal or entropy terms and no spin–orbit coupling. They hold for this slab and coverage, and the slab's size wasn't varied for this case.", "The usual search tries only some starts, at nearby pairs of sites, so for a dissociation it can miss a much easier route, such as an attack from another side or by a farther atom."], "doubts": ["Some of these results are doubtful; see the notes after them."], "reacting_bonds": {"mechanism_searched": "One S–Cl bond parts. The halves were drawn towards open atoms of the surface, but are free to end anywhere, or to part further.", "site_and_mechanism": "with Cl drawn to Zn and S to S", "bonds_to_break": ["Cl63–S61"], "pairs_that_the_search_drew_together": ["Zn49–Cl63", "S55–S61"]}, "outcome": "One saddle was found on the path. The lowest product found with no other bond of the gas parted is another form of Cl (on 1 Zn) + SOCl (on 1 S).", "values": [{"quantity": "barrier", "definition": "The energy of the saddle less that of the adsorbed complex. The path itself starts 0.12 eV above the latter, and no barrier between those two was calculated.", "eV": {"r²SCAN+rVV10": 0.31, "HSE06-D3(BJ)": 0.33, "rev-vdW-DF2": 0.21, "RPBE": 0.3, "ωB97M-V": 0.47}, "agreement": "The slab's 4 methods with dispersion span 0.26 eV, or 84% of r²SCAN+rVV10's value.", "zero_point_term_to_add_eV": {"r²SCAN+rVV10": -0.02}}, {"quantity": "saddle's energy from the gas", "definition": "The energy of the saddle less that of the reactants apart. It's negative where the saddle lies below the gas's level.", "eV": {"r²SCAN+rVV10": -0.43, "HSE06-D3(BJ)": -0.45, "rev-vdW-DF2": -0.39, "RPBE": 0.53, "ωB97M-V": -0.25}, "agreement": "The slab's 4 methods with dispersion agree on the sign, and span 0.20 eV, or 47% of r²SCAN+rVV10's value. RPBE, without dispersion, has the opposite sign to r²SCAN+rVV10.", "zero_point_term_to_add_eV": {"r²SCAN+rVV10": 0.0}}, {"quantity": "reverse barrier", "definition": "The energy of the saddle less that of the path's end.", "eV": {"r²SCAN+rVV10": 0.09, "HSE06-D3(BJ)": 0.1, "rev-vdW-DF2": 0.03, "RPBE": -0.04, "ωB97M-V": 0.18}, "agreement": "The slab's 4 methods with dispersion span 0.15 eV. RPBE, without dispersion, has the opposite sign to r²SCAN+rVV10.", "zero_point_term_to_add_eV": {"r²SCAN+rVV10": -0.01}}, {"quantity": "largest rise", "definition": "Each method's own largest rise from one state to a later one, between the reactants and the products, among the states that it calculated. In r²SCAN+rVV10 it's from the adsorbed complex to the saddle.", "eV": {"r²SCAN+rVV10": 0.31, "HSE06-D3(BJ)": 0.33, "rev-vdW-DF2": 0.21, "RPBE": 0.56, "ωB97M-V": 0.47}, "agreement": "The slab's 4 methods with dispersion span 0.26 eV, or 84% of r²SCAN+rVV10's value.", "zero_point_term_to_add_eV": {"r²SCAN+rVV10": -0.02}}, {"quantity": "adsorption energy", "definition": "The energy of the adsorbed complex less that of the reactants apart. It's negative where the gas binds, before it reacts. Only places near the reacting sites were searched.", "eV": {"r²SCAN+rVV10": -0.74, "HSE06-D3(BJ)": -0.78, "rev-vdW-DF2": -0.6, "RPBE": 0.22, "ωB97M-V": -0.72}, "agreement": "The slab's 4 methods with dispersion agree on the sign, and span 0.18 eV, or 24% of r²SCAN+rVV10's value. RPBE, without dispersion, has the opposite sign to r²SCAN+rVV10.", "zero_point_term_to_add_eV": {"r²SCAN+rVV10": 0.02}}, {"quantity": "reaction energy", "definition": "The energy of the path's end less that of the reactants apart. It's negative where the step releases energy. The product is the minimum in which this path ends, and may not be the lowest.", "eV": {"r²SCAN+rVV10": -0.51, "HSE06-D3(BJ)": -0.55, "rev-vdW-DF2": -0.42, "RPBE": 0.56, "ωB97M-V": -0.44}, "agreement": "The slab's 4 methods with dispersion agree on the sign, and span 0.13 eV, or 25% of r²SCAN+rVV10's value. RPBE, without dispersion, has the opposite sign to r²SCAN+rVV10.", "zero_point_term_to_add_eV": {"r²SCAN+rVV10": 0.01}}, {"quantity": "reaction energy to the lowest product found", "definition": "The energy of the same bond's splitting, to the lowest product of a separate search over sites and conformers, which a learned potential proposed and DFT relaxed. No path to that product was calculated. This case's series take this value. In it S61 is bonded to O62, Cl64 and S56; Cl63 is bonded to Zn49.", "eV": {"r²SCAN+rVV10": -1.04, "HSE06-D3(BJ)": -1.15, "rev-vdW-DF2": -0.87, "RPBE": 0.14, "ωB97M-V": -1.1}, "agreement": "The slab's 4 methods with dispersion agree on the sign, and span 0.28 eV, or 27% of r²SCAN+rVV10's value. RPBE, without dispersion, has the opposite sign to r²SCAN+rVV10."}], "rate_constants": {"about": "log₁₀ of rates in s⁻¹ over one saddle at one site, by harmonic transition-state theory. Each takes its method's energies, and r²SCAN+rVV10's quantum vibrations of the atoms that the zero-point terms cover, with those under 50 cm⁻¹ raised to that. The spread is that of the methods with dispersion. It isn't the whole error, since tunnelling, other paths, anharmonic motion and the other atoms' entropy are left out. None is given where a barrier is too low for the theory, or from a molecule that the method binds by under 3kT. They haven't been checked against measurements, and aren't rates of growth or etching.", "tables": [{"of": "From the gas over the saddle. It's for a free site and an ideal gas at 1 Torr, and holds while adsorbed molecules mostly desorb again. None is given where they would mostly fill the site.", "rates": [{"celsius": 25, "log10_per_second": {"r²SCAN+rVV10": null, "HSE06-D3(BJ)": null, "rev-vdW-DF2": null, "RPBE": -8.9, "ωB97M-V": 4.3}}, {"celsius": 250, "log10_per_second": {"r²SCAN+rVV10": 4.6, "HSE06-D3(BJ)": null, "rev-vdW-DF2": 4.2, "RPBE": -4.6, "ωB97M-V": 2.9}}, {"celsius": 600, "log10_per_second": {"r²SCAN+rVV10": 3.3, "HSE06-D3(BJ)": 3.5, "rev-vdW-DF2": 3.1, "RPBE": -2.2, "ωB97M-V": 2.3}, "spread_in_decades": 1.2}]}, {"of": "From the adsorbed complex over the saddle. The molecule can desorb instead, so this doesn't rank gases by how readily they react.", "rates": [{"celsius": 25, "log10_per_second": {"r²SCAN+rVV10": 7.6, "HSE06-D3(BJ)": 7.4, "rev-vdW-DF2": 9.4, "RPBE": null, "ωB97M-V": 4.9}, "spread_in_decades": 4.5}, {"celsius": 250, "log10_per_second": {"r²SCAN+rVV10": 9.9, "HSE06-D3(BJ)": 9.7, "rev-vdW-DF2": 10.9, "RPBE": null, "ωB97M-V": 8.3}, "spread_in_decades": 2.6}, {"celsius": 600, "log10_per_second": {"r²SCAN+rVV10": 11.1, "HSE06-D3(BJ)": 11.0, "rev-vdW-DF2": 11.7, "RPBE": null, "ωB97M-V": 10.2}, "spread_in_decades": 1.5}]}, {"of": "Backwards from the path's end over the saddle.", "rates": [{"celsius": 25, "log10_per_second": {"r²SCAN+rVV10": 11.2, "HSE06-D3(BJ)": 11.0, "rev-vdW-DF2": null, "RPBE": null, "ωB97M-V": 9.6}}, {"celsius": 250, "log10_per_second": {"r²SCAN+rVV10": 11.8, "HSE06-D3(BJ)": 11.7, "rev-vdW-DF2": null, "RPBE": null, "ωB97M-V": 10.9}}, {"celsius": 600, "log10_per_second": {"r²SCAN+rVV10": 12.2, "HSE06-D3(BJ)": 12.1, "rev-vdW-DF2": null, "RPBE": null, "ωB97M-V": 11.6}}]}]}, "states": {"about": "All of these are r²SCAN+rVV10's, unless a key names another method. An atom's number is its place in the cell, and a bonded neighbour is any atom within about 1.3 times the sum of the covalent radii, which at a saddle can be a mere contact. Energies count from the surface before the step, with any arriving gas far away. An imaginary wavenumber is from DFT's curvature along a direction that the optimiser's model gave, so its size is a lower limit. A slab's gap and edges are those of the whole thin slab at its k-points, surface states and underside included, so they aren't the material's own. Those points omit Γ, so they can overstate even the slab's gap, and serve only to compare states. Where a molecule has no bound empty level, its LUMO is a state of its box. The dipole is the whole cell's, and is positive where its positive end is on top.", "in_order": [{"state": "the surface before the step", "is": "a minimum", "bonded_neighbours_Å": {"Zn49": "S56 2.25, S60 2.25, S43 2.27", "S55": "Zn50 2.25, Zn52 2.25, Zn40 2.31"}, "bader_charges_e": {"Zn49": 0.93, "S55": -0.91}, "gap_eV": {"r²SCAN+rVV10": 3.61, "HSE06-D3(BJ)": 4.31}, "band_edges_from_the_vacuum_eV": {"r²SCAN+rVV10": {"highest_filled": -6.5, "lowest_empty": -2.9}, "HSE06-D3(BJ)": {"highest_filled": -6.94, "lowest_empty": -2.63}}, "dipole_e_Å": 0.0}, {"state": "the arriving gas", "is": "a molecule of SOCl₂", "lengths_Å": {"Cl63–S61": 2.09}, "bonded_neighbours_Å": {"S61": "O62 1.44, Cl63 2.09, Cl64 2.09", "Cl63": "S61 2.09"}, "bader_charges_e": {"S61": 1.76, "Cl63": -0.27}, "homo_lumo_gap_eV": {"r²SCAN+rVV10": 4.43, "HSE06-D3(BJ)": 5.38}}, {"state": "the adsorbed complex", "is": "a minimum off the path, the lowest that was found with the gas whole, which may lie at another site", "energy_eV": -0.74, "lengths_Å": {"Cl63–S61": 2.13, "O62–Zn53": 2.26, "Cl63–Zn49": 2.84}, "bonded_neighbours_Å": {"Zn49": "S60 2.25, S56 2.26, S43 2.29", "Zn53": "O62 2.26, S60 2.26, S58 2.27, S47 2.30", "S61": "O62 1.45, Cl64 2.09, Cl63 2.13", "O62": "S61 1.45, Zn53 2.26", "Cl63": "S61 2.13"}, "bader_charges_e": {"Zn49": 0.94, "Zn53": 1.0, "S61": 1.75, "O62": -1.28, "Cl63": -0.28, "sum over the atoms from the gas": -0.07}, "gap_eV": {"r²SCAN+rVV10": 2.06, "HSE06-D3(BJ)": 2.86}, "dipole_e_Å": 0.27, "other_bonds_since_the_reactants": "Zn53–O62 formed"}, {"state": "the path's start", "is": "a minimum", "energy_eV": -0.61, "lengths_Å": {"Cl63–S61": 2.38, "Zn49–Cl63": 2.4, "S55–S61": 2.55}}, {"state": "the saddle", "is": "a saddle", "energy_eV": -0.43, "lengths_Å": {"Cl63–S61": 2.93, "Zn49–Cl63": 2.23, "S55–S61": 2.33}, "imaginary_wavenumber_per_cm": 53, "bonded_neighbours_Å": {"Zn49": "Cl63 2.23, S56 2.31, S60 2.31, S43 2.44", "S55": "S61 2.33, Zn52 2.34, Zn50 2.35, Zn40 2.45", "S61": "O62 1.44, Cl64 2.14, S55 2.33", "Cl63": "Zn49 2.23"}, "bader_charges_e": {"Zn49": 1.02, "S55": -0.7, "S61": 1.69, "Cl63": -0.63, "sum over the atoms from the gas": -0.43}, "gap_eV": {"r²SCAN+rVV10": 2.07, "HSE06-D3(BJ)": 2.8}, "dipole_e_Å": -0.29}, {"state": "the path's end", "is": "a minimum", "energy_eV": -0.51, "lengths_Å": {"Cl63–S61": 3.06, "Zn49–Cl63": 2.22, "S55–S61": 2.26}, "bonded_neighbours_Å": {"Zn49": "Cl63 2.22, S56 2.32, S60 2.32, S43 2.42", "S55": "S61 2.26, Zn52 2.36, Zn50 2.38, Zn40 2.47", "S61": "O62 1.45, Cl64 2.13, S55 2.26", "Cl63": "Zn49 2.22"}, "bader_charges_e": {"Zn49": 1.02, "S55": -0.64, "S61": 1.65, "Cl63": -0.67, "sum over the atoms from the gas": -0.51}, "gap_eV": {"r²SCAN+rVV10": 1.9, "HSE06-D3(BJ)": 2.69}, "dipole_e_Å": -0.2}]}, "structures": {"about": "Positions in Å of the reacting groups and the atoms that hold them, with the vacuum along +z. The minima and saddles are r²SCAN+rVV10's. The slab is periodic in its plane, so two bonded atoms may be printed a cell apart.", "the path's start": "Zn40 5.68 13.40 11.82; S43 3.81 12.02 11.97; Zn49 3.74 10.40 13.73; Zn50 3.72 15.87 13.24; Zn52 7.79 15.85 13.27; S55 5.74 14.90 13.66; S56 5.67 9.19 13.85; S60 1.81 9.19 13.84; S61 4.93 13.22 15.39; O62 4.78 14.05 16.55; Cl63 3.62 11.31 15.95; Cl64 6.86 12.27 15.55", "the saddle": "Zn40 5.66 13.30 11.75; S43 3.79 12.01 11.93; Zn49 3.74 10.54 13.88; Zn50 3.64 15.88 13.25; Zn52 7.84 15.89 13.26; S55 5.75 14.90 13.61; S56 5.66 9.26 13.88; S60 1.86 9.19 13.85; S61 5.53 13.80 15.65; O62 5.90 14.76 16.66; Cl63 3.46 11.72 15.75; Cl64 7.17 12.45 15.46", "the path's end": "Zn40 5.66 13.26 11.73; S43 3.77 12.02 11.86; Zn49 3.79 10.63 13.84; Zn50 3.60 15.84 13.29; Zn52 7.79 15.89 13.27; S55 5.72 14.82 13.64; S56 5.67 9.28 13.88; S60 1.91 9.27 13.88; S61 6.05 14.14 15.77; O62 6.93 15.17 16.29; Cl63 3.75 12.15 15.46; Cl64 7.27 12.43 15.47"}, "notes_on_the_results": {"doubts": ["At the saddle none of the step's own bonds is clearly forming or breaking: each is either well beyond a bond's length or little changed by the unstable mode, in which O62 moves most. So it's either a very loose saddle or that of another motion on the way, such as a group's turning. Values that rest on it are this path's, and a better path may lie lower."]}, "run_times": ["search for the step's paths with the learned potential PET-MAD and D3(BJ) (64 atoms): 570 s on 16 vCPUs (Intel Xeon).", "starts for a second search with the learned potential PET-MAD and D3(BJ) (64 atoms): 142 s on 8 vCPUs (Intel Xeon).", "searches for saddles and their ends with a learned potential, and not DFT (64 atoms): 142 s on one shared H100.", "single points on a second search's paths with the learned potential PET-MAD and D3(BJ) (64 atoms): 38 s on 4 vCPUs (Intel Xeon).", "r²SCAN+rVV10 relaxation, with the learned potential PET-MAD choosing the steps, 8 runs (60 to 64 atoms): 50 to 225 s each on 16 vCPUs (AMD EPYC, AMD EPYC 9755, Intel Xeon, Intel Xeon 6975P-C).", "r²SCAN+rVV10 single point, with a search for lower electronic states, 11 runs (60 to 64 atoms): 81 to 163 s each on 16 vCPUs (AMD EPYC, AMD EPYC 9755, Intel Xeon).", "r²SCAN+rVV10 relaxation of a molecule in the DFT code, with the learned potential PET-MAD choosing the steps (4 atoms): 26 s on 8 vCPUs (AMD EPYC).", "r²SCAN+rVV10 single point of a molecule in the DFT code, with a search for lower electronic states (4 atoms): 29 s on 8 vCPUs (AMD EPYC).", "r²SCAN+rVV10 search for saddles and their ends in the DFT code, with the learned potential PET-MAD choosing the steps (64 atoms): 1,822 s on 16 vCPUs (Intel Xeon).", "rev-vdW-DF2 single point, with a search for lower electronic states, 2 runs (60 to 64 atoms): 58 to 75 s each on 16 vCPUs (Intel Xeon, Intel Xeon 6975P-C).", "RPBE single point, with a search for lower electronic states, 2 runs (60 to 64 atoms): 60 to 107 s each on 16 vCPUs (AMD EPYC 9755, Intel Xeon 6975P-C).", "HSE06-D3(BJ) single point, with a search for lower electronic states (64 atoms): 20 s on one H100.", "ωB97M-V single point, with a search for lower electronic states (64 atoms): 57 s on one H100.", "rev-vdW-DF2 single point of a molecule in the DFT code, with a search for lower electronic states (4 atoms): 25 s on 8 vCPUs (AMD EPYC).", "RPBE single point of a molecule in the DFT code, with a search for lower electronic states (4 atoms): 14 s on 8 vCPUs (AMD EPYC).", "HSE06-D3(BJ) single point of a molecule in the DFT code, with a search for lower electronic states (4 atoms): 24 s on 8 vCPUs (AMD EPYC).", "ωB97M-V single point of a molecule in the DFT code, with a search for lower electronic states (4 atoms): 51 s on 8 vCPUs (AMD EPYC).", "HSE06-D3(BJ) single point, with a search for lower electronic states (60 atoms): 348 s on 16 vCPUs (AMD EPYC).", "ωB97M-V single point, with a search for lower electronic states (60 atoms): 1,570 s on 16 vCPUs (AMD EPYC).", "rev-vdW-DF2 single points on 3 structures in the DFT code, with a search for lower electronic states (64 atoms): 204 s on 16 vCPUs (AMD EPYC).", "RPBE single points on 3 structures in the DFT code, with a search for lower electronic states (64 atoms): 158 s on 16 vCPUs (AMD EPYC).", "HSE06-D3(BJ) single points on 3 structures in the DFT code, with a search for lower electronic states (64 atoms): 3,279 s on 16 vCPUs (Intel Xeon).", "ωB97M-V single points on 3 structures in the DFT code, with a search for lower electronic states (64 atoms): 9,292 s on 16 vCPUs (Intel Xeon).", "r²SCAN+rVV10 force constants by finite differences in the DFT code, 4 runs (60 to 64 atoms): 470 to 792 s each on 16 vCPUs (AMD EPYC).", "r²SCAN+rVV10 force constants by finite differences in the DFT code (4 atoms): 85 s on 8 vCPUs (AMD EPYC)."]}